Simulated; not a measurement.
{"property": "capture of carriers at a defect's level", "host": "Hf₀.₅Zr₀.₅O₂ in hafnia's polar orthorhombic form, with Hf and Zr in alternate (001) planes", "formula": "HfZrO4", "space_group": "Pc", "defect": "C on a site of O next to C on a site of O", "symbol": "C_O–C_O", "level": "(+3/+2)", "lies_on": "site 2 of O's 4 kinds (2 Hf and 1 Zr at a mean 2.11 Å in the crystal) and site 3 of O's 4 kinds (2 Hf and 2 Zr at a mean 2.19 Å in the crystal)", "method": "Every value is calculated by DFT, and not measured, in our plane-wave PAW DFT code. Each is under its method's name: the screened hybrid HSE06; DD-r²SCAN, which is r²SCAN with a share of 1/ε∞ = 0.205 of unscreened exact exchange; the middle-range hybrid HISS; or plain r²SCAN, whose gap is too narrow. The cell has 144 sites, on r²SCAN's lattice, with one mean-value k-point and smooth cutoffs centred on 510 eV (HSE06 and HISS) and 540 eV (DD-r²SCAN and r²SCAN). Each charge's start came from a search of many sites, shapes and spins in r²SCAN and HSE06, on an earlier build. HSE06 relaxed those starts. To find two states that a downhill path joins, one charge's structure is then given the other charge and relaxed. Each method relaxed both states at those spins, and followed each along the line through the minima, with closed shells kept unpolarised. Lower electronic states were searched for at both minima's structures, and not at the other points. The points take a looser SCF tolerance than the default, which moved a test's energy by under 0.2 meV. Where the carrier leaves its orbital on the defect, the difference of the two curves is extended as a straight line. Levels have Kumagai and Oba's correction (Phys. Rev. B 89, 195205), and count from that method's own band edges. The ions beyond the cell are added, as a second vibration that a point charge displaces, to the relaxation energies, Huang–Rhys factors, light, barriers and cross-sections. Cross-sections follow Alkauskas, Yan and Van de Walle (Phys. Rev. B 90, 075202), on each method's anharmonic curves. All take HSE06's electron–phonon coupling with the bands within 26 meV of the edge, uncorrected for the cell's charge, and a point charge's Sommerfeld factor at HSE06's harmonic mean mass. That analysis is by our own code. There is no spin–orbit coupling, dispersion term, vibrational entropy or narrowing of the gap by vibrations.", "lab_check": {"result": "This kind missed most of the marks that were set before it was compared with measurements. Only its levels passed. The figures are HSE06's, mostly for Si, Ge and GaN, and no gate oxide or silicon nitride was checked.", "levels": "Passed in HSE06 and DD-r²SCAN, and missed in the other two. 55 of 57 were found, and missed by 0.13 eV on average (10% of the gap), and by up to 0.67. DD-r²SCAN's missed by 0.13, HISS's by 0.18 and r²SCAN's by 0.28. Differences within a host missed by 0.14 eV, which is 90% of their mean size, though those over 0.2 eV had the right sign in 93% of pairs. The only three in oxides (Ga₂O₃ and ZnO) were all about 0.4 eV too shallow (34 to 71% of their depth). HSE06's gaps of GaN and AlN are 8% too narrow, and the other hybrids' 5 to 16% too wide. Oxides' gaps may be further off.", "relaxation_energies": "Missed. 20 were too large by 0.17 eV on average (53% of the measured mean), as an offset and not a factor, and the other hybrids' were larger still. In GaN about 0.07 eV of that comes from how the measured ones are defined. Changes within a host were good to 28%, and those over 0.1 eV had the right sign in 96% of pairs. Ten phonon energies were 37% too low, largely as they leave out the ions beyond the cell.", "light": "Missed. All 16 energies were too low, by 0.45 eV on average (17%; DD-r²SCAN's missed by 12% and HISS's by 11%) and by up to 1.3 in ZnO, though changes over 0.2 eV within a host all had the right sign. Ten widths in GaN were within 11% on average, but their order was unreliable.", "cross_sections": "Missed badly. 30 of 44 got a value. The 16 that release under three times their relaxation energy were off by a median factor of 10, and by up to 10⁵. The other 14 were off by a median factor of about 6,000, and by up to 10¹⁰ or more, nearly all too low, as were all 7 at attractive centres.", "barriers": "Missed. The cross-sections' own had a value for only 11, which missed by 0.02 eV on average, or as much as their size. Of the 16 classical barriers on the curves, 8 were under 0.1 eV, and the rest were 0.12 to 2.3 eV. So a high barrier or a small cross-section here doesn't show that the real capture is slow."}, "known_error": "A random sample, of 69 levels of 25 defects, was repeated in HSE06 in a cell about twice as large, at one k-point. In gaps over 2 eV the levels moved by 0.3% of the gap on average, the relaxation energies by 1.5% of their mean and the barriers by 5% of theirs. In narrower gaps those were 1.3%, 7% and 27%, the last mostly in a few cases. Cross-sections typically moved under twofold, but at worst by over 10⁵ (in Ge). By the later, fuller set of those repeats, about one in nine distances between the minima, and one in seven Huang–Rhys factors, moved by 10% or more. Searching 26 crossings in all coordinates changed their barriers by about 20% of their mean, and lowered 5 by over 0.1 eV. In a small cell, VASP's HSE06 repeated 172 sums of the two relaxation energies to 0.3% of their mean in the wider gaps, and to 0.5% in the narrower. In one more it ended in another electronic state, and was 55% higher. A barrier that rests on an extended curve is rough. Searching 61 defects again, with three times the random moves, found a lower state at 7 of their 183 stable charges (4%).", "definitions": "Q is the mass-weighted distance along the straight line from the higher charge's minimum (x = 0) to the lower's (x = 1). A charge's relaxation energy is its energy at the other's structure above its own minimum. Its phonon energy is from the cell's curvature along Q about that minimum, and its Huang–Rhys factor counts the phonons in its relaxation. A barrier on the curves is the least classical energy at which the two states meet, with the carrier at its band's edge. Tunnelling or a crossing off the line can make a real activation energy far lower, and a repulsive centre's field adds to it. Marcus's is (released − λ)²/4λ, for the mean relaxation energy λ, where the two are within twofold. A capture is inverted if it releases more than the final charge's relaxation energy. Light's energies are vertical ones, between the level and that band's edge. They're given where they lie in the gap and both charges keep the carrier on the defect, and don't show that it glows. A width is at half height, for a Gaussian. It takes one vibration along the line for all those in the cell, and so is narrower than they would give wherever soft and stiff ones both take part. A cross-section is for direct capture by many phonons alone, into one final structure, and is the coefficient over √(3kT/m), with the density-of-states mass. It leaves out capture through excited or hydrogen-like states, other vibrations, Auger capture and light, so a real one can be far larger. The carrier is taken to be in its band, though many oxides trap holes by themselves. A host's atom between the sites, with an empty site beside it, has sometimes just swung aside by about 1 Å, with its bonds whole. A small v is a vacancy.", "notes_with_values_in_HSE06_unless_they_name_another_method": ["In this host HSE06 traps a hole with no defect, about 0.35 eV from its band's edge. So a defect binds one only by as much as its level is deeper than that.", "Some of these results are doubtful; see the notes after them."], "band_gap_eV": {"HSE06": 5.62, "DD-r²SCAN": 6.33, "HISS": 6.49, "r²SCAN": 4.47}, "level_above_valence_band_eV": {"HSE06": 2.0, "DD-r²SCAN": 2.39, "HISS": 2.58, "r²SCAN": 1.26}, "distance_between_the_minima_u½Å": {"HSE06": 2.51, "DD-r²SCAN": 2.49, "HISS": 2.53, "r²SCAN": 2.41}, "longest_move_of_an_atom_Å": {"HSE06": 0.18, "DD-r²SCAN": 0.18, "HISS": 0.18, "r²SCAN": 0.18}, "part_of_each_relaxation_energy_from_ions_beyond_the_cell_eV": 0.29, "states": [{"charge": 3, "net_spin_μB": 1, "structure_in_HSE06": "One C lies between the sites, with 1 C at 1.30 Å, 1 O at 1.33 Å, 1 Zr at 2.40 Å and 2 Hf at 2.44 to 2.72 Å. One C lies 0.35 Å from a 4-fold site of O, with 1 C at 1.30 Å, 2 Hf at 2.29 to 2.43 Å, 2 Zr at 2.31 to 2.50 Å and 6 O at 2.41 to 2.78 Å. A 3-fold site of O is empty, 1.59 Å from the C and 2.47 Å from the C. Those two atoms are 1.30 Å apart.", "relaxation_energy_eV": {"HSE06": 1.05, "DD-r²SCAN": 1.06, "HISS": 1.12, "r²SCAN": 0.96}, "phonon_energy_meV": {"HSE06": 32, "DD-r²SCAN": 33, "HISS": 33, "r²SCAN": 32}, "Huang_Rhys_factor": {"HSE06": 27.0, "DD-r²SCAN": 27.0, "HISS": 29.0, "r²SCAN": 25.0}}, {"charge": 2, "net_spin_μB": 0, "structure_in_HSE06": "One C lies between the sites, with 1 C at 1.35 Å, 1 O at 1.41 Å, 2 Hf at 2.32 to 2.55 Å and 1 Zr at 2.43 Å. One C lies 0.39 Å from a 4-fold site of O, with 1 C at 1.35 Å, 2 Hf at 2.21 to 2.41 Å, 2 Zr at 2.26 to 2.47 Å and 6 O at 2.38 to 2.81 Å. A 3-fold site of O is empty, 1.41 Å from the C and 2.43 Å from the C. Those two atoms are 1.35 Å apart.", "relaxation_energy_eV": {"HSE06": 1.16, "DD-r²SCAN": 1.19, "HISS": 1.25, "r²SCAN": 1.08}, "phonon_energy_meV": {"HSE06": 35, "DD-r²SCAN": 36, "HISS": 37, "r²SCAN": 35}, "Huang_Rhys_factor": {"HSE06": 28.0, "DD-r²SCAN": 29.0, "HISS": 30.0, "r²SCAN": 26.0}}], "electron_capture": {"reaction": "C_O–C_O(+3) + e⁻ → C_O–C_O(+2)", "centre": "attractive", "energy_released_eV": {"HSE06": 3.62, "DD-r²SCAN": 3.95, "HISS": 3.91, "r²SCAN": 3.21}, "Marcus's_barrier_eV": {"HSE06": 1.42, "DD-r²SCAN": 1.77, "HISS": 1.56, "r²SCAN": 1.18}, "emitted_light_eV": {"HSE06": 2.45, "DD-r²SCAN": 2.76, "HISS": 2.66, "r²SCAN": 2.13}, "its_width_at_0_K_eV": {"HSE06": 0.54, "DD-r²SCAN": 0.55, "HISS": 0.56, "r²SCAN": 0.53}, "absorbed_light_that_frees_the_carrier_eV": {"HSE06": 4.67, "DD-r²SCAN": 5.01, "HISS": 5.04, "r²SCAN": 4.17}, "doubts_on_the_cross_section": "In HSE06 the capture releases over three times its relaxation energy, where one vibration gives far too little, and other routes usually take over. An attractive centre often captures much faster through its hydrogen-like states.", "direct_multiphonon_cross_section_at_300_K_cm²": {"HSE06": "under 1e-24", "DD-r²SCAN": "under 1e-24", "HISS": "under 1e-24", "r²SCAN": 1.4e-22}, "in_HSE06": {"coupling_eV_per_u½Å": 0.044, "coupling_taken_at": "C_O–C_O(+2)", "Sommerfeld_factor_at_300_K": 28.0}}, "hole_capture": {"reaction": "C_O–C_O(+2) + h⁺ → C_O–C_O(+3)", "centre": "repulsive", "energy_released_eV": {"HSE06": 2.0, "DD-r²SCAN": 2.39, "HISS": 2.58, "r²SCAN": 1.26}, "barrier_on_the_curves_eV": {"r²SCAN": 0.03}, "Marcus's_barrier_eV": {"HSE06": 0.18, "DD-r²SCAN": 0.35, "HISS": 0.41, "r²SCAN": 0.01}, "emitted_light_eV": {"HSE06": 0.95, "DD-r²SCAN": 1.33, "HISS": 1.46, "r²SCAN": 0.3}, "its_width_at_0_K_eV": {"HSE06": 0.5, "DD-r²SCAN": 0.5, "HISS": 0.51}, "absorbed_light_that_frees_the_carrier_eV": {"HSE06": 3.17, "DD-r²SCAN": 3.57, "HISS": 3.84, "r²SCAN": 2.34}, "direct_multiphonon_cross_section_at_300_K_cm²": {"HSE06": 2.8e-20, "DD-r²SCAN": 1.6e-22, "HISS": 3e-23, "r²SCAN": 6.2e-18}, "its_range_among_the_hybrids_in_decades": 3.0, "in_HSE06": {"coupling_eV_per_u½Å": 0.034, "coupling_taken_at": "C_O–C_O(+3)", "Sommerfeld_factor_at_300_K": 0.00048, "coefficient_at_300_K_cm³_per_s": 2.1e-13, "cross_section_cm²": {"150 K": 1e-21, "450 K": 2.3e-19}, "its_activation_energy_near_300_K_eV": 0.13}}, "agreement_between_methods": {"the_level_lies": {"in the gap's lower half": "HSE06, DD-r²SCAN, HISS and r²SCAN"}, "the_lower_barrier_on_the_curves_is": {"the hole's": "HSE06, DD-r²SCAN, HISS and r²SCAN"}, "the_electron's_capture_is": {"inverted": "HSE06, DD-r²SCAN, HISS and r²SCAN"}, "the_hole's_capture_is": {"inverted": "HSE06, DD-r²SCAN, HISS and r²SCAN"}, "range_of_λ_among_the_hybrids_as_percent_of_its_mean": 7}, "atoms_in_HSE06": {"orbital_that_takes_the_carrier": "By Löwdin's projections at x = 0.5 and one k-point, which can make like atoms differ, it has 28% on C2 (mostly p), 19% on C1 (mostly p), 13% on Hf1 (mostly d) and 6% on O1 (mostly p), and 1% on the half of the atoms that is furthest from the defect.", "bonds_and_near_distances_that_change_most_Å_from_+3_to_+2": ["Hf2–C1 2.717 → 2.546", "Hf1–C1 2.441 → 2.317", "O1–C1 1.331 → 1.412", "Hf1–C2 2.286 → 2.206", "O7–Hf3 2.416 → 2.345", "Zr1–O1 2.328 → 2.259"], "columns": "atom | place at x = 0, in Å from the defect's middle | move to x = 1, in Å | moments at x = 0 and 1, in μB | Bader charges likewise", "nearest_atoms": ["C1 | -0.49 -0.01 0.13 | 0.12 0.13 0.00 | 0.24 0.00 | 0.07 -0.16", "O1 | -1.68 0.58 0.10 | -0.03 -0.04 -0.01 | 0.09 0.00 | -1.29 -1.27", "O2 | -0.08 3.29 -0.34 | -0.01 0.04 -0.01 | 0.01 0.00 | -1.41 -1.41", "Hf1 | 1.67 -0.65 1.07 | -0.03 0.02 -0.06 | 0.13 0.00 | 2.65 2.62", "Zr1 | -1.59 -0.52 -1.94 | 0.02 -0.02 0.06 | 0.03 0.00 | 2.65 2.64", "Zr2 | 1.20 2.25 -1.79 | -0.02 -0.02 0.02 | 0.02 0.00 | 2.72 2.72", "Hf2 | -1.26 2.41 1.10 | 0.04 -0.08 -0.04 | 0.03 0.00 | 2.74 2.74", "Hf3 | -1.17 -2.92 0.96 | -0.01 0.05 -0.04 | 0.03 0.00 | 2.75 2.74", "O3 | 3.04 0.58 0.15 | 0.04 -0.01 -0.01 | 0.01 0.00 | -1.39 -1.39", "O4 | 0.15 -1.59 2.25 | -0.02 0.01 0.00 | 0.01 0.00 | -1.38 -1.38", "O5 | 0.06 -1.53 -2.93 | 0.01 0.01 0.01 | 0.01 0.00 | -1.38 -1.38", "O6 | -0.58 1.17 2.64 | -0.06 0.03 0.11 | 0.04 0.00 | -1.37 -1.37", "O7 | -2.75 -1.72 -0.42 | -0.03 -0.05 0.02 | 0.02 0.00 | -1.39 -1.39"]}, "curves_in_HSE06": {"columns": "x | Q in u½Å | the cell's energy in eV above its own minimum, of C_O–C_O(+3) | of C_O–C_O(+2). Brackets mark a point that the curve leaves out, as one charge's electrons are changing their state there or before it, and a dash one that wasn't obtained.", "points": ["-1.96 | -4.92 | 2.564 | (5.743)", "-1.40 | -3.51 | 1.379 | 4.216", "-0.89 | -2.25 | 0.588 | 2.850", "-0.43 | -1.07 | 0.137 | 1.711", "0.00 | 0.00 | 0.000 | 0.878", "0.25 | 0.63 | 0.048 | 0.504", "0.50 | 1.26 | 0.193 | 0.228", "0.75 | 1.88 | 0.433 | 0.058", "1.00 | 2.51 | 0.764 | 0.000", "1.80 | 4.51 | 2.367 | 0.602", "2.21 | 5.55 | (3.530) | 1.399", "2.65 | 6.66 | (4.891) | 2.596"]}, "host_crystal": {"primitive_cell_Å": ["0.0000 5.0511 0.0000", "-0.0077 0.0000 5.0781", "5.2654 0.0000 -0.0080"], "supercell_matrix": [[-2, 1, -1], [1, -2, -1], [-1, -2, 1]], "nearest_image_Å": 12.5, "means_over_directions_in_r²SCAN": {"optical_permittivity": 4.88, "static_permittivity": 23.6, "mean_longitudinal_optical_phonon_meV": 83}, "masses_of_one_band_and_valley_in_HSE06": {"electron": {"density_of_states": 1.8, "harmonic_mean": 1.8}, "hole": {"density_of_states": 2.5, "harmonic_mean": 1.7}}}, "notes_on_the_results": {"notes_with_values_in_HSE06_unless_they_name_another_method": ["In C_O–C_O(+3), C has left its site.", "C_O–C_O(+3) is never the lowest charge (a negative U), by at least 0.83 eV: +4 and +2 are equal at 2.24 eV from the valence band's edge, though their lowest states and its own aren't all on one kind of site.", "This C_O–C_O(+2) lies 0.59 eV above the lowest that was found at that charge, which lies on site 2 of O's 4 kinds (2 Hf and 1 Zr at a mean 2.11 Å in the crystal) and site 2 of O's 4 kinds (2 Hf and 1 Zr at a mean 2.11 Å in the crystal). The level between the two charges' lowest states, which needs a change of site, is at 1.41 eV from the valence band's edge.", "In C_O–C_O(+2), C has left its site."]}, "run_times": ["HSE06 relaxation and search for lower electronic states in our DFT code, 4 runs (144 atoms): 30 to 74 s each on one H100.", "HSE06 in our DFT code: both charges' relaxations, the points of both curves, and the searches for lower electronic states (144 atoms): 218 s on one H100.", "HSE06 relaxation of the perfect supercell, and band edges in the primitive cell, in our DFT code (144 atoms): 24 s on one H200.", "HSE06 electron–phonon couplings with the band edges in our DFT code (144 atoms): 134 s on one H100.", "DD-r²SCAN in our DFT code: both charges' relaxations, the points of both curves, and the searches for lower electronic states (144 atoms): 256 s on one H100.", "DD-r²SCAN relaxation of the perfect supercell, and band edges in the primitive cell, in our DFT code (144 atoms): 24 s on one H200.", "HISS in our DFT code: both charges' relaxations, the points of both curves, and the searches for lower electronic states (144 atoms): 287 s on one H100.", "HISS relaxation of the perfect supercell, and band edges in the primitive cell, in our DFT code (144 atoms): 34 s on one H200.", "r²SCAN in our DFT code: both charges' relaxations, the points of both curves, and the searches for lower electronic states (144 atoms): 1,371 s on 32 vCPUs (AMD EPYC 9755).", "r²SCAN relaxation of the perfect supercell, and band edges in the primitive cell, in our DFT code (144 atoms): 17 s on 32 vCPUs (AMD EPYC)."]}